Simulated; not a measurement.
{"formula": "La2CuGaSe5", "space_group": "Cmc2_1", "property": "self-trapping of a carrier as a small polaron", "of": {"carrier": "hole"}, "method": {"name": "r²SCAN+rVV10 supercell at one k-point, searched from several distortions in PBEsol, with the carrier's self-interaction avoided by taking its energy from an orbital of the distorted, neutral cell and its forces from a run with a twentieth of it", "program": "VASP 6.6.1, with our DFT code for the permittivities", "known_error": "In 34 cases in oxides and halides, of which only three were free holes, it agreed with measurement on whether a carrier traps itself."}, "notes": ["Only a few of the crystal's bonds and sites were distorted, so a trap elsewhere isn't ruled out.", "The remaining notes are on the crystal's structure and ground state.", "r²SCAN+rVV10 puts Cu's and Ag's filled d levels too high, so such a compound's gap is typically 0.6 to 1.1 eV too narrow, and can close."], "structure": {"cell": {"a": 4.085, "b": 17.989, "c": 11.919}, "sites": [["La", "4a", 0, 0.1174, 0], ["La", "4a", 0, 0.1323, 0.3838], ["Cu", "4a", 0, 0.2457, 0.6018], ["Ga", "4a", 0, 0.4259, 0.2312], ["Se", "4a", 0, 0.0434, 0.6251], ["Se", "4a", 0, 0.2933, 0.0264], ["Se", "4a", 0, 0.3136, 0.3373], ["Se", "4a", 0, 0.3614, 0.6894], ["Se", "4a", 0, 0.4992, 0.903]], "relaxed_in": "r²SCAN+rVV10", "starting_structure": "a calculated one from the Alexandria database"}, "values": {"trapping_energy_eV": 0.0}, "ground_state": {"method": "r²SCAN+rVV10", "program": "our DFT code", "energy_above_hull_meV_per_atom": 43, "magnetic_order": "none"}, "notes_on_the_results": {"notes": ["The supercell has 54 atoms, and its images lie 10.9 Å apart. In that cell, at one mean-value k-point, away from Γ, VASP relaxed six starting distortions with PBEsol, in which none bound the hole, and then the likeliest of them with r²SCAN+rVV10. In r²SCAN+rVV10, at that k-point, the undistorted cell's highest filled orbital is 54% on Se, 38% on Cu and 7% on La, counting only what lies within spheres about the atoms.", "No self-trapped hole was found. From the likeliest starting structure it spread too far to count as localised in both functionals, even when the forces that it exerts on the atoms were artificially increased. So the trapping energy is given as 0. A large polaron, wider than the cell, isn't ruled out.", "A starting distortion around a single atom was calculated for Se and Cu, and for no other element. A lower state may have been missed, since the starting structures covered three of the five sites of Se."]}, "run_times": {"this_property": ["Our DFT code, r²SCAN single point, 2 runs (18 atoms): 20 s (24 k-points) and 55 s (120 k-points) on 4 vCPUs (AMD EPYC).", "Our DFT code, r²SCAN single point with band energies (18 atoms, 81 k-points, bands at 86 k-points): 35 s on 16 vCPUs (AMD EPYC).", "Our DFT code, r²SCAN single point with band energies (18 atoms, 81 k-points, bands at 4 k-points): 49 s on 4 vCPUs (AMD EPYC).", "Our DFT code, r²SCAN DFPT Γ-point phonons, permittivity and Born charges with their ground state (18 atoms, 81 k-points, 192-point k-mesh for the density and further k-points of its own for the field's response): 5.6 min on 16 vCPUs (AMD EPYC).", "pydefect, finite-size charge corrections: 3 s on 4 vCPUs (AMD EPYC)."]}}